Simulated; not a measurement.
{"formula": "Na4LiCe3S8", "space_group": "R-3m", "property": "relaxed structure and formation energy", "method": {"name": "r²SCAN", "program": "dft", "known_error": "On compounds other than oxides and halides in our tests, it missed measured formation enthalpies by 0.06 eV per atom and volumes by 1.6% on average. Its competing phases and elements may have used any of our builds. Put on one zero, their energies agreed within 0.13 meV per atom in nine of ten, but about one magnetic run in fifty ended in another state."}, "notes": ["A learned potential took the relaxation's first steps, and DFT finished it. No distortion of lower symmetry was looked for, except any that an order of spins or orbitals brings, so the crystal may be unstable against one.", "The hull is built from a list of measured and predicted phases of these elements, in the same method. Most of those were relaxed by a learned potential and then loosely by DFT, which in a few left the potential's cell as it was.", "The states at the Fermi level are averaged over about 0.1 eV.", "A label such as Na1 counts that element's sites, in the structure's order.", "The formation energy is relative to bcc Na, bcc Li, fcc Ce and orthorhombic S₈.", "Our list of phases has no other structure of this formula, so none was compared.", "r²SCAN leaves the 4f electron of trivalent Ce at the Fermi level, which can make an insulator a metal. A partly filled 4f shell has several states in r²SCAN, and a calculation can end in one that is up to 0.1 eV per atom above the lowest.", "r²SCAN can give a metal moments that are too large, or that the real one lacks, and can choose the wrong order.", "The moment on Ce is the spin alone, without the orbital moment, which opposes the spin and is usually larger."], "caution": "Some of these results are doubtful; see the notes after them.", "structure": {"cell": {"a": 8.091, "c": 19.662}, "sites": [["Na", "3a", 0, 0, 0], ["Na", "9e", 0.5, 0, 0], ["Li", "3b", 0, 0, 0.5], ["Ce", "9d", 0.5, 0, 0.5], ["S", "6c", 0, 0, 0.2456], ["S", "18h", 0.1632, 0.8368, 0.0913]], "relaxed_in": "r²SCAN", "before_relaxation": {"source": "a calculated one from the Alexandria database", "space_group": "R-3m", "cell": {"a": 8.112, "c": 19.75}, "sites": [["Na", "3a", 0, 0, 0], ["Na", "9e", 0.5, 0, 0], ["Li", "3b", 0, 0, 0.5], ["Ce", "9d", 0.5, 0, 0.5], ["S", "6c", 0, 0, 0.2448], ["S", "18h", 0.1633, 0.8367, 0.092]]}}, "values": {"formation_energy_eV_per_atom": -1.852, "energy_above_hull_meV_per_atom": 20, "cohesive_energy_eV_per_atom": 4.44, "band_gap_eV": 0.0, "states_at_fermi_level_per_eV_per_atom": 0.86, "unenhanced_sommerfeld_coefficient_mJ_per_K2_per_mol_of_atoms": 2.03, "density_g_per_cm3": 3.47, "volume_Å3_per_atom": 23.22, "magnetic_order": "ferromagnetic", "kind_of_order_is_decided_in_this_method": false, "net_moment_μB_per_formula_unit": 1.0, "dimensions_of_bonding": 3, "is_polar": false, "nearest_neighbours_Å": {"Ce–S": 2.75, "Li–S": 2.81, "Na–S": 2.9}, "neighbours": {"Na1": "6 S at 2.91 Å [NaS₆ octahedron, angles 86 to 94°]", "Na2": "6 S (2 at 2.90 and 4 at 2.97 Å) [NaS₆ octahedron]", "Li": "6 S at 2.81 Å [LiS₆ octahedron, angles 85 to 95°]", "Ce": "6 S (4 at 2.75 and 2 at 2.80 Å) [CeS₆ octahedron, angles 86 to 94°]", "S1": "3 Ce at 2.80 Å and 3 Na at 2.90 Å", "S2": "2 Ce at 2.75 Å, 1 Li at 2.81 Å and 3 Na (1 at 2.91 and 2 at 2.97 Å)"}, "lowest_mixture_of_other_formulas": [{"formula": "Na2CeS3", "space_group": "C2/m", "share_of_atoms": 0.656, "formation_energy_eV_per_atom": -1.796, "structure_is_by_analogy": true}, {"formula": "Ce3S5", "space_group": "Pnma", "share_of_atoms": 0.125, "formation_energy_eV_per_atom": -2.314, "structure_is_by_analogy": true}, {"formula": "NaCeS2", "space_group": "R-3m", "share_of_atoms": 0.125, "formation_energy_eV_per_atom": -2.094, "structure_is_from": "the Materials Project"}, {"formula": "Li2S", "space_group": "Fm-3m", "share_of_atoms": 0.094, "formation_energy_eV_per_atom": -1.511, "structure_is_from": "the Materials Project"}], "energy_above_that_mixture_meV_per_atom": 20}, "notes_on_the_results": {"notes": ["Through its 6 S, Na1 shares edges with 6 Na and 6 Ce, and corners with 6 Li. Through its 6 S, Na2 shares edges with 6 Na, 2 Li and 4 Ce, and corners with 6 Ce. Through its 6 S, Li shares edges with 6 Na and 6 Ce, and corners with 6 Na. Through its 6 S, Ce shares edges with 6 Na, 2 Li and 4 Ce, and corners with 6 Na.", "The magnetic order is undecided, since the lowest states are too close to rank with confidence.", "Any gap is under 0.05 eV. Its Fermi level lies less than 0.1 eV above a gap of about 0.9 eV, with 1 electron between them for every 16 atoms, and less than 0.1 eV below a gap of about 0.4 eV, with 2 holes between them for every 16 atoms."]}, "run_times": {"relaxation_and_ground_state": ["The learned potential PET-MAD, first guess at the structure, which DFT may not use (16 atoms): 10 s on 4 vCPUs (AMD EPYC).", "r²SCAN single point, 3 runs (16 atoms): from 8 s (108 k-points, light settings) to 25 s (98 k-points, spin-polarised, light settings) on 4 vCPUs (AMD EPYC), summing to 53 s.", "r²SCAN single point, 7 runs (spin-polarised, light settings): from 11 s (16 atoms, 108 k-points) to 45 s (32 atoms, 64 k-points) on 16 vCPUs (AMD EPYC), summing to 2.8 min.", "r²SCAN relaxation, 3 runs (spin-polarised): from 23 s (16 atoms, 5×5×5 k-mesh, 6 steps) to 57 s (32 atoms, 338 k-points, 2 steps) on 16 vCPUs (AMD EPYC), summing to 1.9 min.", "r²SCAN single point with band energies, 2 runs (16 atoms, 676 k-points, spin-polarised): 33 s (bands at 8 k-points) and 38 s (bands at 67 k-points) on 16 vCPUs (AMD EPYC).", "Together these used 98 vCPU-minutes."]}}